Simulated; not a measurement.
{"formula": "CePd2Ge", "space_group": "Pnma", "property": "magnetic moments under pressure", "method": {"name": "r²SCAN, from cells of slightly less and more volume with the shape and atoms relaxed, at 0 K", "program": "dft", "known_error": "In our tests of r²SCAN on three strongly magnetic metals, the net moment's fall with pressure was within 12% of the measured one in two of them, but three times too small in YFe₂, and in 29 crystals whose d ln m/d ln V was 1 or more, another meta-GGA found no magnetic order in half, and typically differed by a factor of two in the rest."}, "notes": ["The remaining notes are on the crystal's structure and ground state.", "r²SCAN leaves the 4f electron of trivalent Ce at the Fermi level, which can make an insulator a metal. A partly filled 4f shell has several states in r²SCAN, and a calculation can end in one that is up to 0.1 eV per atom above the lowest.", "r²SCAN can give a metal moments that are too large, or that the real one lacks, and can choose the wrong order."], "caution": "Some of these results are doubtful; see the notes after them.", "structure": {"cell": {"a": 7.769, "b": 6.946, "c": 5.766}, "sites": [["Ce", "4c", 0.0386, 0.25, 0.1556], ["Pd", "8d", 0.1751, 0.0509, 0.59], ["Ge", "4c", 0.3773, 0.25, 0.8429]], "relaxed_in": "r²SCAN", "starting_structure": "a calculated one from the Materials Project"}, "values": {"log_moment_slope_with_log_volume": 0.88, "hydrostatic_bulk_modulus_GPa": 105}, "ground_state": {"method": "r²SCAN", "program": "dft", "energy_above_hull_meV_per_atom": 7, "magnetic_order": "ferromagnetic", "kind_of_order_is_decided_in_this_method": false}, "notes_on_the_results": {"notes": ["With 2% less and more volume (steps of 0.02 in ln V), and the shape and atoms relaxed, in the same magnetic order, the pressure changes by +2.18 and −2.00 GPa, which is a bulk modulus of 105 GPa. Each 1% of volume changes a by 0.34%, b by 0.22% and c by 0.44%.", "The integral of the spin density's size, which is 0.28 μB per atom, changes by −2.01% when squeezed and by +1.51% when stretched, so d ln m/d ln V is 0.88. The net moment changes by −0.022 and +0.014 μB per formula unit.", "Its elastic constants didn't settle whether the structure is mechanically stable, and these results are for it with its symmetry kept.", "The remaining notes are on the crystal's structure and ground state.", "The magnetic order is undecided, since the lowest states are too close to rank with confidence."]}, "run_times": {"this_property": ["r²SCAN relaxation in a fixed cell, with its SCF unconverged, 9 runs (32 atoms, 168 k-points, spin-polarised): 20 to 32 min each on 16 vCPUs (AMD EPYC), summing to 3.8 h.", "r²SCAN relaxation in a fixed cell, 9 runs (32 atoms, 168 k-points, spin-polarised): from 41 min to 3.9 h (both of those: 3 steps) on 32 vCPUs, summing to 18 h.", "Together these used 630 vCPU-hours."]}}